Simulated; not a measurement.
{"formula": "CaMg6NiO8", "space_group": "P4/mmm", "property": "altermagnetism and spin splitting", "method": {"name": "r²SCAN+U (U = 2.4 eV on Ni)", "program": "dft", "known_error": "Its classing of a given order agreed with a second analysis for all 137 antiferromagnets in our tests, so it is as sure as the calculated order and structure."}, "notes": ["In the calculated order, spins are opposed in all of the Ni–Ni pairs at 4.32 Å and in none at 6.11 Å. The real crystal's pattern can be another.", "The remaining notes are on the crystal's structure and ground state.", "In our tests on oxides of divalent Mn or Ni, the gap in r²SCAN with a U was mostly too narrow, by up to 1.8 eV.", "r²SCAN+U can choose the wrong magnetic order, or give one to a crystal that really has none."], "values": {"is_altermagnet": false, "largest_spin_moment_within_a_sphere_μB": 1.64}, "structure": {"cell": {"a": 4.32, "c": 8.532}, "sites": [["Ca", "1a", 0, 0, 0], ["Mg", "1c", 0.5, 0.5, 0], ["Mg", "1d", 0.5, 0.5, 0.5], ["Mg", "4i", 0, 0.5, 0.2575], ["Ni", "1b", 0, 0, 0.5], ["O", "2e", 0, 0.5, 0.5], ["O", "2f", 0, 0.5, 0], ["O", "2g", 0, 0, 0.2642], ["O", "2h", 0.5, 0.5, 0.2513]], "relaxed_in": "r²SCAN+U (U = 2.4 eV on Ni)", "starting_structure": "a calculated one from the Materials Project"}, "ground_state": {"method": "r²SCAN+U", "program": "dft", "energy_above_hull_meV_per_atom": 79, "magnetic_order": "antiferromagnetic"}, "notes_on_the_results": {"notes": ["It isn't an altermagnet, since a translation takes one spin's atoms to the other's, which makes the two spins' bands the same at every k-point. None of the orders that were searched is one."]}}